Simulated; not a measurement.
{"formula": "Na3CuF7", "space_group": "Cm", "property": "band gap", "method": {"name": "HSE06, without phonons or spin–orbit coupling", "program": "dft", "known_error": "In our tests on 44 magnetic insulators of 3d metals, HSE06 missed the measured gap, mostly an edge of absorption, by 0.7 eV on average, and was usually too wide."}, "notes": ["Whether the gap is direct is judged in the zone of the magnetic cell, which is twice as large as the crystal's primitive cell and folds its bands.", "HSE06 can hold up moments and open a false gap in a compound of more than divalent copper that is really a metal.", "The remaining notes are on the crystal's structure and ground state.", "r²SCAN can choose the wrong magnetic order, or give one to a crystal that really has none."], "structure": {"cell": {"a": 7.11, "b": 7.878, "c": 5.564, "beta": 117.31}, "sites": [["Na", "2a", 0, 0, 0], ["Na", "4b", 0.0006, 0.2872, 0.5286], ["Cu", "2a", 0.5021, 0, 0.0319], ["F", "2a", 0.3441, 0, 0.2273], ["F", "2a", 0.6573, 0, 0.8337], ["F", "2a", 0.9961, 0, 0.5604], ["F", "4b", 0.1717, 0.3275, 0.2646], ["F", "4b", 0.3314, 0.173, 0.7999]], "relaxed_in": "r²SCAN", "starting_structure": "a calculated one from the Alexandria database"}, "values": {"band_gap_eV": 1.73, "gap_type": "direct", "least_direct_gap_eV": 1.73}, "ground_state": {"method": "r²SCAN", "program": "dft", "energy_above_hull_meV_per_atom": 73, "band_gap_eV": 0.35, "magnetic_order": "antiferromagnetic"}, "run_times": {"this_property": ["HSE06 single point with band energies (22 atoms, 24 k-points, bands at 5 k-points, spin-polarised): 1.7 min on 16 vCPUs (Intel Xeon)."]}}